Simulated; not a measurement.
{"formula": "ZnSnP2", "space_group": "P-4m2", "property": "band gap under pressure", "method": {"name": "r²SCAN, from cells of slightly less and more volume with the shape and atoms relaxed, at 0 K", "program": "dft", "known_error": "In our tests of r²SCAN on nine mostly stiff crystals without moments, the gap's dE/d ln V was on average 1.0 eV from the measured one and its dE/dP 7 meV per GPa, though a soft crystal's error per GPa can be many times that."}, "notes": ["The slopes leave out spin–orbit coupling, which can change them."], "values": {"gap_slope_with_pressure_meV_per_GPa": 34.6, "gap_slope_with_log_volume_eV": -2.58, "least_direct_gap_slope_with_log_volume_eV": -4.32, "hydrostatic_bulk_modulus_GPa": 74.6}, "measured": ["Measured on ZnSnP2 (chalcopyrite, I-42d): bulk modulus 69.4 GPa (298 K).", "Measured on ZnSnP2 (chalcopyrite, I-42d): pressure slope of the gap 75 meV/GPa (300 K, absorption)."], "structure": {"cell": {"a": 4.004, "c": 5.634}, "sites": [["Zn", "1a", 0, 0, 0], ["Sn", "1c", 0.5, 0.5, 0.5], ["P", "2g", 0, 0.5, 0.2269]], "relaxed_in": "r²SCAN", "starting_structure": "a calculated one from the Alexandria database"}, "ground_state": {"method": "r²SCAN", "program": "dft", "energy_above_hull_meV_per_atom": 0, "band_gap_eV": 0.86, "band_gap_with_spin_orbit_eV": 0.84, "magnetic_order": "none"}, "notes_on_the_results": {"notes": ["With 2% less and more volume (steps of 0.02 in ln V), and the shape and atoms relaxed, the pressure changes by +1.56 and −1.42 GPa, which is a bulk modulus of 74.6 GPa. Each 1% of volume changes a by 0.33% and c by 0.34%.", "The r²SCAN gap changes by +52 meV when squeezed and by −51 meV when stretched, so dE/d ln V is −2.58 eV and dE/dP is 34.6 meV per GPa.", "The least direct gap changes by +85 meV when squeezed and by −88 meV when stretched, so its dE/d ln V is −4.32 eV and its dE/dP is 57.9 meV per GPa.", "The remaining notes are on the crystal's structure and ground state.", "At its size, the gap in r²SCAN is typically 20 to 40% too narrow, by our tests, and can be under half the real one."]}, "run_times": {"this_property": ["r²SCAN relaxation in a fixed cell, 5 runs (4 atoms, 400 k-points): from 5 s (1 step) to 13 s (3 steps) on 4 vCPUs (AMD EPYC), summing to 46 s.", "r²SCAN single point with band energies, 3 runs (4 atoms): from 4 s (96 k-points, bands at 43 k-points) to 6 s (256 k-points, bands at 64 k-points) on 4 vCPUs (AMD EPYC), summing to 15 s.", "Together these used 4.1 vCPU-minutes."]}}